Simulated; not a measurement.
{"formula": "MoRh3", "space_group": "P6_3/mmc", "property": "optical response and colour of a metal", "method": {"name": "r²SCAN", "program": "dft", "known_error": "In our tests on 21 metals, its reflectance near 633 nm missed the measured one by 4 percentage points in the median, but by 19 to 28 in copper, TiN and AuAl₂, and in an earlier test by 38 in VN."}, "notes": ["The spectrum is that of independent particles, without local fields or spin–orbit coupling. The free electrons' damping isn't calculated, but taken as 0.1 eV. The transitions between bands are smeared by 0.1 eV, and their lifetimes, which would smooth peaks and dips, are left out.", "A reflectance is a flat surface's at normal incidence, and the colour is that of its mirror reflection in daylight. They and ε are means over polarisations. The film is free-standing and has that mean ε, and the sunlight is AM1.5G. The sphere is far smaller than the wavelength, and a value for a range is a mean over photon energy.", "The lowest plasmon is taken as the first energy at which ε₁ rises through zero with an ε₂ under 2, or under 5 if that zero is sharp. The strongest peak of energy loss can lie far higher. Over 8 eV ε₁ often grazes zero, so the plasmon can be many eV wide, and another zero could have counted. Its energy hasn't been tested against measurement."], "structure": {"cell": {"a": 5.459, "c": 4.339}, "sites": [["Mo", "2c", "1/3", "2/3", 0.25], ["Rh", "6h", 0.8333, 0.6666, 0.25]], "relaxed_in": "r²SCAN", "starting_structure": "a measured one from the Crystallography Open Database"}, "values": {"unscreened_plasma_energy_of_free_electrons_eV": 4.9, "polarisation_of_plasmon_and_onset": "none, as they are those of the mean ε", "lowest_plasmon_eV": 10.01, "interband_onset_eV": null, "reflectance_percent": {"450 nm": 73, "550 nm": 68, "633 nm": 67, "650 nm": 67}, "permittivity_at_633_nm": {"ε1": 5.5, "ε2": 58}, "interband_ε2": {"0.5 eV": 69, "0.75 eV": 60, "1 eV": 47, "1.25 eV": 47, "1.5 eV": 54, "2 eV": 57, "3 eV": 36, "5 eV": 8.1}, "colour_CIELAB": {"L*": 86, "a*": 1, "b*": -3, "C*": 3}, "sunlight_absorbed_by_an_opaque_piece_percent": 32, "daylight_through_a_10_nm_film_percent": 6, "width_of_hyperbolic_range_eV": 0.0, "absorption_of_a_small_sphere_in_water_um2_per_um3": {"400 to 700 nm": 5.1, "700 to 1350 nm": 2.3}, "mean_interband_ε2_from_800_to_2500_nm": 53}, "ground_state": {"method": "r²SCAN", "program": "dft", "energy_above_hull_meV_per_atom": 0, "magnetic_order": "none"}, "notes_on_the_results": {"notes": ["The free electrons' plasma energy is 4.90 eV (4.9 across c and 5.0 along c). The mean ε₁ first rises through zero at 0.74 eV, but with an ε₂ of 66 that is too damped to count as a plasmon. The lowest zero that is sharp, or has little loss, is the plasmon at 10.01 eV.", "Up to 8 eV, the mean ε₂ of the transitions between bands has a local peak of 59 at 1.8 eV. It is already over 1 at 0.3 eV, the lowest energy that is looked at, so no onset is given. A clear window, in which it stays under 1 just above the plasmon, is looked for only where the plasmon lies under 5 eV.", "At 633 nm, by axis, ε is 9.3 + 49i across c and −2.1 + 75i along c. Depending on the polarisation, it reflects 65% across c and 73% along c, a contrast of 8 points.", "The absorption of a small sphere of it in water has no strong, clear peak between 0.5 and 5 eV, but rises to 41 μm² per μm³ by 5 eV. The sphere's plasmon needs ε₁ near −3.5 and a small ε₂.", "From 1.94 eV to 2.47 eV, ε₁ is negative for one polarisation and positive for another, and that is the widest of several such stretches. But to count as hyperbolic it has to be larger in size than ε₂ in both, and no such range is 0.05 eV wide. Within that stretch it comes nearest at 2.11 eV, where ε is 7.7 + 49i across c and −11 + 67i along c."]}, "run_times": {"this_property": ["r²SCAN single point with independent-particle optics (8 atoms, 640 k-points, 76 empty bands): 13 min on 4 vCPUs (AMD EPYC)."]}}